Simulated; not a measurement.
{"material": "amorphous Ta₀.₈B₀.₂O₂.₃ on GaN", "family": "amorphous insulators on GaN and silicon carbide", "design": {"channel": "GaN", "host": "Ta", "guest": "B", "share": 0.2, "nitrogen": 0}, "what": "one periodic stack of amorphous Ta₀.₈B₀.₂O₂.₃ and GaN(0001), with two interfaces", "formula": "Ga120Ta24B6H18N120O78", "method": "Quenched from the melt with the learned potential PET-MAD, and partly relaxed in r²SCAN with the channel's inner planes held. The barriers use this stack's line-up, HSE06 edges for the channel, and dielectric-dependent PBE0 edges for the vibrating glass. The channel is two mirrored halves, whose backs are capped with hydrogen and face each other across a gap.", "check_against_measurements": {"summary": "Barriers for holes were compared with 18 photoemission values from three groups, mostly of simple oxides on GaN. A change of insulator within one group's values was 0.63 eV off, against 1.03 eV for predicting no change, but among the metal oxides alone it was hardly better than predicting no change. Barriers for electrons failed the same check (1.6 eV off, no better than no change), and oxynitrides, the interface's own dipole and the other properties are unchecked.", "properties": {"barrier for holes": {"bar": "missed, with an error in a change of 0.63 eV, where 0.5 was allowed and predicting no change gives 1.03", "least_change_taken_as_resolved": "0.65 eV"}}, "failed": {"barrier for electrons": "an error in a change of 1.63 eV, against a bar of 0.50 and 1.60 for predicting no change"}}, "known_limit": "Against 12 measured cases on GaN and SiC, ten of this method's conduction edges were within about 0.8 eV, as often high as low. MgO's was about 3 eV too low, and that of an oxide of Al and Ti 1.5 eV too high. So a change in the barrier for electrons between insulators was no better than predicting none.", "caveats": ["By our own rule, a cell is partly crystallised if its cations' strongest Bragg peak is over half a perfect crystal's. Glassy ones have 0.15 to 0.4 of it, and some lie between.", "The hybrid's gaps of these glasses can miss those of real films by about 2 eV either way. Silica's is 9.9 eV against a measured 8.9 (Afanas'ev and Stesmans, 2000), and MgO's barriers on GaN are 2.3 eV for holes and 0.1 for electrons, against a measured 1.2 and 2.8 (Supardan and colleagues, 2019)."], "against_photoemission": "This very pair wasn't compared. In the check's Ta₂O₅ on GaN, the insulator's conduction edge over the channel's valence edge is 0.78 eV above one group's measured value, and the barrier for holes is 0.44 eV above one group's measured value. This design may miss by another amount.", "quench_ps": 13.8, "partly_crystallised": false, "strongest_bragg_peak_of_the_cations": 0.299, "barriers_ev": {"electrons": 1.692, "holes": 1.003}, "r2scan_gap_at_one_k_point_ev": 2.419, "largest_force_left_ev_angstrom": 0.542, "structure_from_learned_potential": {"lattice_angstrom": [[9.567, 5.524, 0.0], [-9.567, 5.524, 0.0], [0.0, 0.0, 44.736]], "sites_fractional": [["Ga", 0.995, 0.494, 0.6287], ["Ga", 0.1777, 0.8283, 0.6288], ["Ga", 0.0036, 0.9975, 0.6274], ["Ga", 0.1616, 0.3242, 0.6268], ["Ga", 0.3264, 0.6577, 0.625], ["Ga", 0.3347, 0.1636, 0.6257], ["Ga", 0.4954, 0.5006, 0.6277], ["Ga", 0.6668, 0.8481, 0.6278], ["Ga", 0.4991, 0.0035, 0.6267], ["Ga", 0.6652, 0.3278, 0.6207], ["Ga", 0.8278, 0.6675, 0.6288], ["Ga", 0.8253, 0.1526, 0.6326], ["N", 0.1592, 0.6573, 0.6123], ["N", 0.3314, 0.998, 0.6116], ["N", 0.1681, 0.1634, 0.6119], ["N", 0.3265, 0.4928, 0.6118], ["N", 0.4921, 0.8311, 0.613], ["N", 0.5009, 0.3346, 0.6132], ["N", 0.6615, 0.6723, 0.6144], ["N", 0.8418, 0.0004, 0.6123], ["N", 0.6719, 0.1658, 0.6116], ["N", 0.83, 0.5007, 0.6138], ["N", 0.0047, 0.8281, 0.6156], ["N", 0.9926, 0.3245, 0.6151], ["Ga", 0.1653, 0.6656, 0.5691], ["Ga", 0.3328, 0.9992, 0.5688], ["Ga", 0.1662, 0.1662, 0.5689], ["Ga", 0.3319, 0.4987, 0.5687], ["Ga", 0.4993, 0.8331, 0.5693], ["Ga", 0.4989, 0.3336, 0.5686], ["Ga", 0.6659, 0.6682, 0.5701], ["Ga", 0.8349, 0.001, 0.5694], ["Ga", 0.6684, 0.1652, 0.5684], ["Ga", 0.8348, 0.5018, 0.5692], ["Ga", 0.0014, 0.8331, 0.5705], ["Ga", 0.998, 0.3312, 0.5707], ["N", 0.0, 0.5, 0.5548], ["N", 0.1667, 0.8333, 0.5548], ["N", 0.0, 0.0, 0.5548], ["N", 0.1667, 0.3333, 0.5548], ["N", 0.3333, 0.6667, 0.5548], ["N", 0.3333, 0.1667, 0.5548], ["N", 0.5, 0.5, 0.5548], ["N", 0.6667, 0.8333, 0.5548], ["N", 0.5, 0.0, 0.5548], ["N", 0.6667, 0.3333, 0.5548], ["N", 0.8333, 0.6667, 0.5548], ["N", 0.8333, 0.1667, 0.5548], ["Ga", 0.0, 0.5, 0.5111], ["Ga", 0.1667, 0.8333, 0.5111], ["Ga", 0.0, 0.0, 0.5111], ["Ga", 0.1667, 0.3333, 0.5111], ["Ga", 0.3333, 0.6667, 0.5111], ["Ga", 0.3333, 0.1667, 0.5111], ["Ga", 0.5, 0.5, 0.5111], ["Ga", 0.6667, 0.8333, 0.5111], ["Ga", 0.5, 0.0, 0.5111], ["Ga", 0.6667, 0.3333, 0.5111], ["Ga", 0.8333, 0.6667, 0.5111], ["Ga", 0.8333, 0.1667, 0.5111], ["N", 0.1667, 0.6667, 0.4968], ["N", 0.3333, 1.0, 0.4968], ["N", 0.1667, 0.1667, 0.4968], ["N", 0.3333, 0.5, 0.4968], ["N", 0.5, 0.8333, 0.4968], ["N", 0.5, 0.3333, 0.4968], ["N", 0.6667, 0.6667, 0.4968], ["N", 0.8333, 1.0, 0.4968], ["N", 0.6667, 0.1667, 0.4968], ["N", 0.8333, 0.5, 0.4968], ["N", 0.0, 0.8333, 0.4968], ["N", 1.0, 0.3333, 0.4968], ["Ga", 0.1667, 0.6667, 0.453], ["Ga", 0.3333, 1.0, 0.453], ["Ga", 0.1667, 0.1667, 0.453], ["Ga", 0.3333, 0.5, 0.453], ["Ga", 0.5, 0.8333, 0.453], ["Ga", 0.5, 0.3333, 0.453], ["Ga", 0.6667, 0.6667, 0.453], ["Ga", 0.8333, 1.0, 0.453], ["Ga", 0.6667, 0.1667, 0.453], ["Ga", 0.8333, 0.5, 0.453], ["Ga", 0.0, 0.8333, 0.453], ["Ga", 1.0, 0.3333, 0.453], ["N", 0.0, 0.5, 0.4387], ["N", 0.1667, 0.8333, 0.4387], ["N", 0.0, 0.0, 0.4387], ["N", 0.1667, 0.3333, 0.4387], ["N", 0.3333, 0.6667, 0.4387], ["N", 0.3333, 0.1667, 0.4387], ["N", 0.5, 0.5, 0.4387], ["N", 0.6667, 0.8333, 0.4387], ["N", 0.5, 0.0, 0.4387], ["N", 0.6667, 0.3333, 0.4387], ["N", 0.8333, 0.6667, 0.4387], ["N", 0.8333, 0.1667, 0.4387], ["Ga", 0.0, 0.5, 0.395], ["Ga", 0.1667, 0.8333, 0.395], ["Ga", 0.0, 0.0, 0.395], ["Ga", 0.1667, 0.3333, 0.395], ["Ga", 0.3333, 0.6667, 0.395], ["Ga", 0.3333, 0.1667, 0.395], ["Ga", 0.5, 0.5, 0.395], ["Ga", 0.6667, 0.8333, 0.395], ["Ga", 0.5, 0.0, 0.395], ["Ga", 0.6667, 0.3333, 0.395], ["Ga", 0.8333, 0.6667, 0.395], ["Ga", 0.8333, 0.1667, 0.395], ["N", 0.1667, 0.6667, 0.3807], ["N", 0.3333, 1.0, 0.3807], ["N", 0.1667, 0.1667, 0.3807], ["N", 0.3333, 0.5, 0.3807], ["N", 0.5, 0.8333, 0.3807], ["N", 0.5, 0.3333, 0.3807], ["N", 0.6667, 0.6667, 0.3807], ["N", 0.8333, 1.0, 0.3807], ["N", 0.6667, 0.1667, 0.3807], ["N", 0.8333, 0.5, 0.3807], ["N", 0.0, 0.8333, 0.3807], ["N", 1.0, 0.3333, 0.3807], ["H", 0.3333, 1.0, 0.3579], ["H", 0.1667, 0.1667, 0.3579], ["H", 0.3333, 0.5, 0.3579], ["H", 0.5, 0.8333, 0.3579], ["H", 0.6667, 0.6667, 0.3579], ["H", 0.6667, 0.1667, 0.3579], ["H", 0.8333, 0.5, 0.3579], ["H", 0.0, 0.8333, 0.3579], ["H", 1.0, 0.3333, 0.3579], ["Ga", 0.0066, 0.5099, 0.0007], ["Ga", 0.1647, 0.8402, 0.9997], ["Ga", 0.9978, 0.0014, 0.9999], ["Ga", 0.1747, 0.3449, 0.0003], ["Ga", 0.3363, 0.6767, 0.0011], ["Ga", 0.3346, 0.174, 0.9968], ["Ga", 0.5068, 0.5083, 0.0013], ["Ga", 0.6667, 0.8358, 0.0021], ["Ga", 0.5087, 0.0061, 0.9985], ["Ga", 0.6694, 0.3385, 0.0003], ["Ga", 0.8371, 0.6707, 0.0017], ["Ga", 0.8368, 0.175, 0.0011], ["N", 0.1712, 0.6773, 0.0155], ["N", 0.3377, 0.0075, 0.0112], ["N", 0.1667, 0.1705, 0.0128], ["N", 0.3413, 0.512, 0.0151], ["N", 0.5021, 0.8403, 0.0157], ["N", 0.5003, 0.3356, 0.014], ["N", 0.6726, 0.6718, 0.0156], ["N", 0.8338, 0.0054, 0.0142], ["N", 0.6686, 0.1734, 0.0147], ["N", 0.8365, 0.5033, 0.0146], ["N", 0.0006, 0.8378, 0.0155], ["N", 0.0069, 0.3422, 0.0141], ["Ga", 0.1676, 0.6683, 0.0584], ["Ga", 0.3345, 0.0014, 0.0565], ["Ga", 0.1671, 0.167, 0.0572], ["Ga", 0.3346, 0.502, 0.0583], ["Ga", 0.4998, 0.8343, 0.0585], ["Ga", 0.4996, 0.3328, 0.0576], ["Ga", 0.6674, 0.667, 0.0587], ["Ga", 0.8336, 0.0007, 0.058], ["Ga", 0.6663, 0.1671, 0.058], ["Ga", 0.8337, 0.5, 0.0582], ["Ga", 0.0004, 0.8338, 0.0585], ["Ga", 0.0013, 0.3348, 0.0579], ["N", 0.0, 0.5, 0.0724], ["N", 0.1667, 0.8333, 0.0724], ["N", 0.0, 0.0, 0.0724], ["N", 0.1667, 0.3333, 0.0724], ["N", 0.3333, 0.6667, 0.0724], ["N", 0.3333, 0.1667, 0.0724], ["N", 0.5, 0.5, 0.0724], ["N", 0.6667, 0.8333, 0.0724], ["N", 0.5, 0.0, 0.0724], ["N", 0.6667, 0.3333, 0.0724], ["N", 0.8333, 0.6667, 0.0724], ["N", 0.8333, 0.1667, 0.0724], ["Ga", 0.0, 0.5, 0.1161], ["Ga", 0.1667, 0.8333, 0.1161], ["Ga", 0.0, 0.0, 0.1161], ["Ga", 0.1667, 0.3333, 0.1161], ["Ga", 0.3333, 0.6667, 0.1161], ["Ga", 0.3333, 0.1667, 0.1161], ["Ga", 0.5, 0.5, 0.1161], ["Ga", 0.6667, 0.8333, 0.1161], ["Ga", 0.5, 0.0, 0.1161], ["Ga", 0.6667, 0.3333, 0.1161], ["Ga", 0.8333, 0.6667, 0.1161], ["Ga", 0.8333, 0.1667, 0.1161], ["N", 0.1667, 0.6667, 0.1304], ["N", 0.3333, 1.0, 0.1304], ["N", 0.1667, 0.1667, 0.1304], ["N", 0.3333, 0.5, 0.1304], ["N", 0.5, 0.8333, 0.1304], ["N", 0.5, 0.3333, 0.1304], ["N", 0.6667, 0.6667, 0.1304], ["N", 0.8333, 1.0, 0.1304], ["N", 0.6667, 0.1667, 0.1304], ["N", 0.8333, 0.5, 0.1304], ["N", 0.0, 0.8333, 0.1304], ["N", 1.0, 0.3333, 0.1304], ["Ga", 0.1667, 0.6667, 0.1742], ["Ga", 0.3333, 1.0, 0.1742], ["Ga", 0.1667, 0.1667, 0.1742], ["Ga", 0.3333, 0.5, 0.1742], ["Ga", 0.5, 0.8333, 0.1742], ["Ga", 0.5, 0.3333, 0.1742], ["Ga", 0.6667, 0.6667, 0.1742], ["Ga", 0.8333, 1.0, 0.1742], ["Ga", 0.6667, 0.1667, 0.1742], ["Ga", 0.8333, 0.5, 0.1742], ["Ga", 0.0, 0.8333, 0.1742], ["Ga", 1.0, 0.3333, 0.1742], ["N", 0.0, 0.5, 0.1885], ["N", 0.1667, 0.8333, 0.1885], ["N", 0.0, 0.0, 0.1885], ["N", 0.1667, 0.3333, 0.1885], ["N", 0.3333, 0.6667, 0.1885], ["N", 0.3333, 0.1667, 0.1885], ["N", 0.5, 0.5, 0.1885], ["N", 0.6667, 0.8333, 0.1885], ["N", 0.5, 0.0, 0.1885], ["N", 0.6667, 0.3333, 0.1885], ["N", 0.8333, 0.6667, 0.1885], ["N", 0.8333, 0.1667, 0.1885], ["Ga", 0.0, 0.5, 0.2322], ["Ga", 0.1667, 0.8333, 0.2322], ["Ga", 0.0, 0.0, 0.2322], ["Ga", 0.1667, 0.3333, 0.2322], ["Ga", 0.3333, 0.6667, 0.2322], ["Ga", 0.3333, 0.1667, 0.2322], ["Ga", 0.5, 0.5, 0.2322], ["Ga", 0.6667, 0.8333, 0.2322], ["Ga", 0.5, 0.0, 0.2322], ["Ga", 0.6667, 0.3333, 0.2322], ["Ga", 0.8333, 0.6667, 0.2322], ["Ga", 0.8333, 0.1667, 0.2322], ["N", 0.1667, 0.6667, 0.2465], ["N", 0.3333, 1.0, 0.2465], ["N", 0.1667, 0.1667, 0.2465], ["N", 0.3333, 0.5, 0.2465], ["N", 0.5, 0.8333, 0.2465], ["N", 0.5, 0.3333, 0.2465], ["N", 0.6667, 0.6667, 0.2465], ["N", 0.8333, 1.0, 0.2465], ["N", 0.6667, 0.1667, 0.2465], ["N", 0.8333, 0.5, 0.2465], ["N", 0.0, 0.8333, 0.2465], ["N", 1.0, 0.3333, 0.2465], ["H", 0.3333, 1.0, 0.2693], ["H", 0.1667, 0.1667, 0.2693], ["H", 0.3333, 0.5, 0.2693], ["H", 0.5, 0.8333, 0.2693], ["H", 0.6667, 0.6667, 0.2693], ["H", 0.6667, 0.1667, 0.2693], ["H", 0.8333, 0.5, 0.2693], ["H", 0.0, 0.8333, 0.2693], ["H", 1.0, 0.3333, 0.2693], ["O", 0.0246, 0.9773, 0.9017], ["O", 0.4196, 0.1891, 0.8705], ["O", 0.5273, 0.4992, 0.9604], ["B", 0.7936, 0.7296, 0.6925], ["Ta", 0.7058, 0.6218, 0.775], ["Ta", 0.9522, 0.3822, 0.7038], ["O", 0.6744, 0.9954, 0.7254], ["O", 0.1223, 0.7975, 0.7604], ["Ta", 0.3528, 0.367, 0.9367], ["Ta", 0.9585, 0.4654, 0.8848], ["Ta", 0.3068, 0.4702, 0.6935], ["O", 0.6673, 0.8039, 0.8583], ["O", 0.1302, 0.8398, 0.9583], ["O", 0.8679, 0.2744, 0.9011], ["O", 0.4393, 0.4748, 0.6664], ["O", 0.6825, 0.361, 0.9585], ["O", 0.5337, 0.4415, 0.9097], ["O", 0.9781, 0.4891, 0.6693], ["O", 0.1938, 0.8383, 0.8106], ["Ta", 0.3436, 0.3055, 0.7678], ["Ta", 0.0991, 0.4881, 0.8232], ["O", 0.2511, 0.3509, 0.9019], ["O", 0.7011, 0.7751, 0.6984], ["B", 0.1271, 0.7434, 0.7878], ["B", 0.2511, 0.3745, 0.8697], ["Ta", 0.6368, 0.0765, 0.6905], ["O", 0.8656, 0.4539, 0.7282], ["O", 0.3349, 0.7233, 0.9597], ["O", 0.4064, 0.4912, 0.7684], ["O", 0.6841, 0.9724, 0.9145], ["O", 0.0719, 0.9285, 0.8382], ["O", 0.2928, 0.586, 0.8111], ["Ta", 0.9629, 0.1628, 0.7718], ["Ta", 0.4948, 0.3471, 0.8461], ["Ta", 0.6696, 0.376, 0.7409], ["O", 0.6864, 0.9798, 0.6576], ["O", 0.1529, 0.1982, 0.7768], ["O", 0.7137, 0.4469, 0.7804], ["Ta", 0.46, 0.6778, 0.7894], ["B", 0.1766, 0.8912, 0.8361], ["O", 0.1592, 0.4214, 0.8582], ["O", 0.8329, 0.6601, 0.9593], ["O", 0.0493, 0.7432, 0.9097], ["O", 0.3182, 0.1591, 0.6669], ["O", 0.4698, 0.258, 0.7503], ["O", 0.1676, 0.02, 0.7217], ["O", 0.0643, 0.5953, 0.854], ["O", 0.6517, 0.5303, 0.8573], ["O", 0.5515, 0.8458, 0.8116], ["Ta", 0.5171, 0.826, 0.935], ["O", 0.0456, 0.5672, 0.9617], ["O", 0.7176, 0.1564, 0.8223], ["O", 0.4306, 0.7638, 0.7569], ["O", 0.1224, 0.5468, 0.9087], ["O", 0.7934, 0.657, 0.6685], ["O", 0.5971, 0.6205, 0.8069], ["Ta", 0.6052, 0.6452, 0.8801], ["O", 0.2643, 0.8332, 0.6655], ["O", 0.2745, 0.309, 0.7196], ["O", 0.8851, 0.0537, 0.8552], ["O", 0.6153, 0.789, 0.963], ["O", 0.4024, 0.4588, 0.8606], ["O", 0.3285, 0.2049, 0.9551], ["O", 0.4853, 0.6771, 0.9082], ["Ta", 0.1675, 0.6996, 0.9346], ["O", 0.6568, 0.5332, 0.7331], ["O", 0.8312, 0.2175, 0.6766], ["O", 0.3168, 0.6465, 0.6674], ["Ta", 0.9589, 0.8275, 0.9315], ["O", 0.8219, 0.0264, 0.7976], ["O", 0.3615, 0.8652, 0.9124], ["O", 0.4377, 0.6064, 0.7167], ["O", 0.5683, 0.155, 0.9108], ["O", 0.4076, 0.3014, 0.8079], ["Ta", 0.6965, 0.5026, 0.9334], ["O", 0.0183, 0.3222, 0.799], ["O", 0.1935, 0.2258, 0.8567], ["O", 0.5587, 0.991, 0.8619], ["O", 0.6416, 0.2204, 0.7149], ["O", 0.8187, 0.4886, 0.9047], ["O", 0.6422, 0.3108, 0.8366], ["O", 0.0187, 0.0158, 0.6689], ["Ta", 0.0139, 0.8738, 0.7438], ["O", 0.9611, 0.9501, 0.9603], ["O", 0.4576, 0.8567, 0.6951], ["O", 0.8393, 0.1995, 0.9611], ["B", 0.7453, 0.2797, 0.8344], ["O", 0.1427, 0.4711, 0.7111], ["O", 0.266, 0.9235, 0.8594], ["Ta", 0.1784, 0.1419, 0.6902], ["Ta", 0.7043, 0.9835, 0.8328], ["O", 0.2331, 0.3933, 0.9614], ["O", 0.1561, 0.2992, 0.6687], ["Ta", 0.0461, 0.05, 0.8631], ["O", 0.7628, 0.7061, 0.9097], ["O", 0.0758, 0.6054, 0.7933], ["O", 0.9009, 0.7622, 0.7136], ["O", 0.5208, 0.0952, 0.6626], ["O", 0.8785, 0.3669, 0.845], ["O", 0.8876, 0.7578, 0.7788], ["O", 0.932, 0.241, 0.738], ["B", 0.3405, 0.7798, 0.677], ["Ta", 0.725, 0.1492, 0.9275], ["O", 0.6494, 0.7517, 0.7588], ["Ta", 0.5748, 0.7985, 0.7248], ["Ta", 0.4344, 0.0194, 0.8827], ["O", 0.9483, 0.998, 0.7508], ["O", 0.557, 0.0051, 0.9587]]}, "structure_after_r2scan": {"lattice_angstrom": [[9.567, 5.524, 0.0], [-9.567, 5.524, 0.0], [0.0, 0.0, 44.736]], "sites_fractional": [["Ga", 0.994, 0.4945, 0.6283], ["Ga", 0.1762, 0.8276, 0.6292], ["Ga", 0.0013, 0.9964, 0.6275], ["Ga", 0.1645, 0.3239, 0.6258], ["Ga", 0.3258, 0.657, 0.625], ["Ga", 0.3326, 0.1618, 0.6258], ["Ga", 0.4951, 0.4994, 0.6278], ["Ga", 0.6646, 0.8413, 0.6275], ["Ga", 0.4968, 0.0013, 0.6262], ["Ga", 0.6663, 0.3287, 0.6213], ["Ga", 0.8285, 0.6677, 0.6294], ["Ga", 0.8376, 0.1657, 0.6297], ["N", 0.1587, 0.6573, 0.6124], ["N", 0.3308, 0.9969, 0.6116], ["N", 0.1666, 0.1607, 0.6114], ["N", 0.328, 0.4933, 0.6114], ["N", 0.4919, 0.8304, 0.6127], ["N", 0.5, 0.3324, 0.6134], ["N", 0.662, 0.6699, 0.6141], ["N", 0.838, 0.0017, 0.613], ["N", 0.6726, 0.1654, 0.6119], ["N", 0.8293, 0.5014, 0.6133], ["N", 0.0039, 0.8282, 0.6153], ["N", 0.9991, 0.3303, 0.6135], ["Ga", 0.1653, 0.6657, 0.5692], ["Ga", 0.3324, 0.999, 0.5688], ["Ga", 0.1661, 0.1656, 0.5687], ["Ga", 0.3323, 0.4991, 0.5686], ["Ga", 0.499, 0.8329, 0.5692], ["Ga", 0.4989, 0.3335, 0.5688], ["Ga", 0.666, 0.6676, 0.57], ["Ga", 0.8346, 0.001, 0.5695], ["Ga", 0.6682, 0.1654, 0.5685], ["Ga", 0.8345, 0.5021, 0.5691], ["Ga", 0.0013, 0.8327, 0.5706], ["Ga", 0.9996, 0.3328, 0.5698], ["N", 0.0, 0.5, 0.5548], ["N", 0.1667, 0.8333, 0.5548], ["N", 0.0, 0.0, 0.5548], ["N", 0.1667, 0.3333, 0.5548], ["N", 0.3333, 0.6667, 0.5548], ["N", 0.3333, 0.1667, 0.5548], ["N", 0.5, 0.5, 0.5548], ["N", 0.6667, 0.8333, 0.5548], ["N", 0.5, 0.0, 0.5548], ["N", 0.6667, 0.3333, 0.5548], ["N", 0.8333, 0.6667, 0.5548], ["N", 0.8333, 0.1667, 0.5548], ["Ga", 0.0, 0.5, 0.5111], ["Ga", 0.1667, 0.8333, 0.5111], ["Ga", 0.0, 0.0, 0.5111], ["Ga", 0.1667, 0.3333, 0.5111], ["Ga", 0.3333, 0.6667, 0.5111], ["Ga", 0.3333, 0.1667, 0.5111], ["Ga", 0.5, 0.5, 0.5111], ["Ga", 0.6667, 0.8333, 0.5111], ["Ga", 0.5, 0.0, 0.5111], ["Ga", 0.6667, 0.3333, 0.5111], ["Ga", 0.8333, 0.6667, 0.5111], ["Ga", 0.8333, 0.1667, 0.5111], ["N", 0.1667, 0.6667, 0.4968], ["N", 0.3333, 1.0, 0.4968], ["N", 0.1667, 0.1667, 0.4968], ["N", 0.3333, 0.5, 0.4968], ["N", 0.5, 0.8333, 0.4968], ["N", 0.5, 0.3333, 0.4968], ["N", 0.6667, 0.6667, 0.4968], ["N", 0.8333, 1.0, 0.4968], ["N", 0.6667, 0.1667, 0.4968], ["N", 0.8333, 0.5, 0.4968], ["N", 0.0, 0.8333, 0.4968], ["N", 1.0, 0.3333, 0.4968], ["Ga", 0.1667, 0.6667, 0.453], ["Ga", 0.3333, 1.0, 0.453], ["Ga", 0.1667, 0.1667, 0.453], ["Ga", 0.3333, 0.5, 0.453], ["Ga", 0.5, 0.8333, 0.453], ["Ga", 0.5, 0.3333, 0.453], ["Ga", 0.6667, 0.6667, 0.453], ["Ga", 0.8333, 1.0, 0.453], ["Ga", 0.6667, 0.1667, 0.453], ["Ga", 0.8333, 0.5, 0.453], ["Ga", 0.0, 0.8333, 0.453], ["Ga", 1.0, 0.3333, 0.453], ["N", 0.0, 0.5, 0.4387], ["N", 0.1667, 0.8333, 0.4387], ["N", 0.0, 0.0, 0.4387], ["N", 0.1667, 0.3333, 0.4387], ["N", 0.3333, 0.6667, 0.4387], ["N", 0.3333, 0.1667, 0.4387], ["N", 0.5, 0.5, 0.4387], ["N", 0.6667, 0.8333, 0.4387], ["N", 0.5, 0.0, 0.4387], ["N", 0.6667, 0.3333, 0.4387], ["N", 0.8333, 0.6667, 0.4387], ["N", 0.8333, 0.1667, 0.4387], ["Ga", 0.0, 0.5, 0.395], ["Ga", 0.1667, 0.8333, 0.395], ["Ga", 0.0, 0.0, 0.395], ["Ga", 0.1667, 0.3333, 0.395], ["Ga", 0.3333, 0.6667, 0.395], ["Ga", 0.3333, 0.1667, 0.395], ["Ga", 0.5, 0.5, 0.395], ["Ga", 0.6667, 0.8333, 0.395], ["Ga", 0.5, 0.0, 0.395], ["Ga", 0.6667, 0.3333, 0.395], ["Ga", 0.8333, 0.6667, 0.395], ["Ga", 0.8333, 0.1667, 0.395], ["N", 0.1667, 0.6667, 0.3807], ["N", 0.3333, 1.0, 0.3807], ["N", 0.1667, 0.1667, 0.3807], ["N", 0.3333, 0.5, 0.3807], ["N", 0.5, 0.8333, 0.3807], ["N", 0.5, 0.3333, 0.3807], ["N", 0.6667, 0.6667, 0.3807], ["N", 0.8333, 1.0, 0.3807], ["N", 0.6667, 0.1667, 0.3807], ["N", 0.8333, 0.5, 0.3807], ["N", 0.0, 0.8333, 0.3807], ["N", 1.0, 0.3333, 0.3807], ["H", 0.3333, 1.0, 0.3579], ["H", 0.1667, 0.1667, 0.3579], ["H", 0.3333, 0.5, 0.3579], ["H", 0.5, 0.8333, 0.3579], ["H", 0.6667, 0.6667, 0.3579], ["H", 0.6667, 0.1667, 0.3579], ["H", 0.8333, 0.5, 0.3579], ["H", 0.0, 0.8333, 0.3579], ["H", 1.0, 0.3333, 0.3579], ["Ga", 0.0048, 0.5055, 0.0012], ["Ga", 0.1635, 0.8357, 0.9988], ["Ga", 0.9961, 0.9963, 0.9992], ["Ga", 0.1724, 0.341, 0.0001], ["Ga", 0.3352, 0.673, 0.0011], ["Ga", 0.3329, 0.1705, 0.997], ["Ga", 0.5046, 0.504, 0.0018], ["Ga", 0.6654, 0.8325, 0.0015], ["Ga", 0.5066, 0.0019, 0.9983], ["Ga", 0.6675, 0.3327, 0.0003], ["Ga", 0.8355, 0.6664, 0.0022], ["Ga", 0.8355, 0.1703, 0.0011], ["N", 0.1703, 0.6744, 0.0153], ["N", 0.3356, 0.0036, 0.011], ["N", 0.1645, 0.1666, 0.0126], ["N", 0.3392, 0.5079, 0.015], ["N", 0.5013, 0.837, 0.0155], ["N", 0.4994, 0.3318, 0.0142], ["N", 0.6709, 0.6688, 0.0155], ["N", 0.8333, 0.001, 0.014], ["N", 0.6674, 0.1686, 0.0148], ["N", 0.8342, 0.4986, 0.0148], ["N", 0.0005, 0.8339, 0.0152], ["N", 0.005, 0.3379, 0.0142], ["Ga", 0.1675, 0.6683, 0.0583], ["Ga", 0.334, 0.0007, 0.0564], ["Ga", 0.1666, 0.1665, 0.057], ["Ga", 0.3342, 0.5016, 0.0583], ["Ga", 0.4998, 0.834, 0.0583], ["Ga", 0.4996, 0.3322, 0.0577], ["Ga", 0.6672, 0.667, 0.0587], ["Ga", 0.8335, 0.0, 0.0578], ["Ga", 0.6661, 0.1666, 0.058], ["Ga", 0.8333, 0.4993, 0.0583], ["Ga", 0.0005, 0.8335, 0.0583], ["Ga", 0.001, 0.3342, 0.0579], ["N", 0.0, 0.5, 0.0724], ["N", 0.1667, 0.8333, 0.0724], ["N", 0.0, 0.0, 0.0724], ["N", 0.1667, 0.3333, 0.0724], ["N", 0.3333, 0.6667, 0.0724], ["N", 0.3333, 0.1667, 0.0724], ["N", 0.5, 0.5, 0.0724], ["N", 0.6667, 0.8333, 0.0724], ["N", 0.5, 0.0, 0.0724], ["N", 0.6667, 0.3333, 0.0724], ["N", 0.8333, 0.6667, 0.0724], ["N", 0.8333, 0.1667, 0.0724], ["Ga", 0.0, 0.5, 0.1161], ["Ga", 0.1667, 0.8333, 0.1161], ["Ga", 0.0, 0.0, 0.1161], ["Ga", 0.1667, 0.3333, 0.1161], ["Ga", 0.3333, 0.6667, 0.1161], ["Ga", 0.3333, 0.1667, 0.1161], ["Ga", 0.5, 0.5, 0.1161], ["Ga", 0.6667, 0.8333, 0.1161], ["Ga", 0.5, 0.0, 0.1161], ["Ga", 0.6667, 0.3333, 0.1161], ["Ga", 0.8333, 0.6667, 0.1161], ["Ga", 0.8333, 0.1667, 0.1161], ["N", 0.1667, 0.6667, 0.1304], ["N", 0.3333, 1.0, 0.1304], ["N", 0.1667, 0.1667, 0.1304], ["N", 0.3333, 0.5, 0.1304], ["N", 0.5, 0.8333, 0.1304], ["N", 0.5, 0.3333, 0.1304], ["N", 0.6667, 0.6667, 0.1304], ["N", 0.8333, 1.0, 0.1304], ["N", 0.6667, 0.1667, 0.1304], ["N", 0.8333, 0.5, 0.1304], ["N", 0.0, 0.8333, 0.1304], ["N", 1.0, 0.3333, 0.1304], ["Ga", 0.1667, 0.6667, 0.1742], ["Ga", 0.3333, 1.0, 0.1742], ["Ga", 0.1667, 0.1667, 0.1742], ["Ga", 0.3333, 0.5, 0.1742], ["Ga", 0.5, 0.8333, 0.1742], ["Ga", 0.5, 0.3333, 0.1742], ["Ga", 0.6667, 0.6667, 0.1742], ["Ga", 0.8333, 1.0, 0.1742], ["Ga", 0.6667, 0.1667, 0.1742], ["Ga", 0.8333, 0.5, 0.1742], ["Ga", 0.0, 0.8333, 0.1742], ["Ga", 1.0, 0.3333, 0.1742], ["N", 0.0, 0.5, 0.1885], ["N", 0.1667, 0.8333, 0.1885], ["N", 0.0, 0.0, 0.1885], ["N", 0.1667, 0.3333, 0.1885], ["N", 0.3333, 0.6667, 0.1885], ["N", 0.3333, 0.1667, 0.1885], ["N", 0.5, 0.5, 0.1885], ["N", 0.6667, 0.8333, 0.1885], ["N", 0.5, 0.0, 0.1885], ["N", 0.6667, 0.3333, 0.1885], ["N", 0.8333, 0.6667, 0.1885], ["N", 0.8333, 0.1667, 0.1885], ["Ga", 0.0, 0.5, 0.2322], ["Ga", 0.1667, 0.8333, 0.2322], ["Ga", 0.0, 0.0, 0.2322], ["Ga", 0.1667, 0.3333, 0.2322], ["Ga", 0.3333, 0.6667, 0.2322], ["Ga", 0.3333, 0.1667, 0.2322], ["Ga", 0.5, 0.5, 0.2322], ["Ga", 0.6667, 0.8333, 0.2322], ["Ga", 0.5, 0.0, 0.2322], ["Ga", 0.6667, 0.3333, 0.2322], ["Ga", 0.8333, 0.6667, 0.2322], ["Ga", 0.8333, 0.1667, 0.2322], ["N", 0.1667, 0.6667, 0.2465], ["N", 0.3333, 1.0, 0.2465], ["N", 0.1667, 0.1667, 0.2465], ["N", 0.3333, 0.5, 0.2465], ["N", 0.5, 0.8333, 0.2465], ["N", 0.5, 0.3333, 0.2465], ["N", 0.6667, 0.6667, 0.2465], ["N", 0.8333, 1.0, 0.2465], ["N", 0.6667, 0.1667, 0.2465], ["N", 0.8333, 0.5, 0.2465], ["N", 0.0, 0.8333, 0.2465], ["N", 1.0, 0.3333, 0.2465], ["H", 0.3333, 1.0, 0.2693], ["H", 0.1667, 0.1667, 0.2693], ["H", 0.3333, 0.5, 0.2693], ["H", 0.5, 0.8333, 0.2693], ["H", 0.6667, 0.6667, 0.2693], ["H", 0.6667, 0.1667, 0.2693], ["H", 0.8333, 0.5, 0.2693], ["H", 0.0, 0.8333, 0.2693], ["H", 1.0, 0.3333, 0.2693], ["O", 0.0257, 0.951, 0.901], ["O", 0.4401, 0.1853, 0.8638], ["O", 0.5227, 0.4895, 0.961], ["B", 0.7931, 0.7261, 0.6945], ["Ta", 0.6986, 0.5996, 0.7735], ["Ta", 0.9269, 0.361, 0.703], ["O", 0.6581, 0.9822, 0.7267], ["O", 0.1322, 0.808, 0.7656], ["Ta", 0.3462, 0.3574, 0.9368], ["Ta", 0.9536, 0.471, 0.8868], ["Ta", 0.2955, 0.4602, 0.6924], ["O", 0.6611, 0.7862, 0.8593], ["O", 0.1278, 0.826, 0.9569], ["O", 0.8562, 0.2771, 0.9028], ["O", 0.4368, 0.4726, 0.6661], ["O", 0.6765, 0.3408, 0.958], ["O", 0.5266, 0.4331, 0.9102], ["O", 0.9464, 0.4625, 0.6678], ["O", 0.2118, 0.8306, 0.8156], ["Ta", 0.344, 0.2906, 0.7643], ["Ta", 0.1006, 0.4793, 0.8252], ["O", 0.2505, 0.3331, 0.9009], ["O", 0.6951, 0.7618, 0.7021], ["B", 0.1394, 0.7438, 0.7914], ["B", 0.2541, 0.354, 0.8684], ["Ta", 0.6427, 0.0501, 0.6881], ["O", 0.878, 0.4627, 0.7285], ["O", 0.3345, 0.713, 0.9597], ["O", 0.4138, 0.4767, 0.7661], ["O", 0.6759, 0.9738, 0.9136], ["O", 0.0549, 0.9049, 0.8331], ["O", 0.2922, 0.5659, 0.8107], ["Ta", 0.9597, 0.1595, 0.7729], ["Ta", 0.5089, 0.3438, 0.841], ["Ta", 0.6715, 0.3652, 0.7368], ["O", 0.666, 0.9282, 0.6624], ["O", 0.1537, 0.2035, 0.7748], ["O", 0.7084, 0.4254, 0.7764], ["Ta", 0.4612, 0.6586, 0.7906], ["B", 0.1699, 0.8849, 0.8372], ["O", 0.1658, 0.4037, 0.8563], ["O", 0.8281, 0.6454, 0.9602], ["O", 0.0291, 0.7013, 0.9095], ["O", 0.3167, 0.1471, 0.6668], ["O", 0.4699, 0.2456, 0.7436], ["O", 0.1623, 0.0147, 0.7225], ["O", 0.0743, 0.5917, 0.8558], ["O", 0.658, 0.5212, 0.8586], ["O", 0.5559, 0.8269, 0.8121], ["Ta", 0.5137, 0.8199, 0.934], ["O", 0.0425, 0.5528, 0.962], ["O", 0.717, 0.1436, 0.8326], ["O", 0.4254, 0.7473, 0.7592], ["O", 0.1186, 0.5261, 0.9094], ["O", 0.7955, 0.6631, 0.6689], ["O", 0.5913, 0.5868, 0.8072], ["Ta", 0.6007, 0.6265, 0.881], ["O", 0.257, 0.8258, 0.6658], ["O", 0.2695, 0.3006, 0.7179], ["O", 0.8867, 0.0258, 0.8553], ["O", 0.6172, 0.7901, 0.9621], ["O", 0.4048, 0.4387, 0.859], ["O", 0.3248, 0.1973, 0.9554], ["O", 0.482, 0.6678, 0.9087], ["Ta", 0.1653, 0.6818, 0.9346], ["O", 0.6584, 0.5229, 0.7302], ["O", 0.8345, 0.1869, 0.6722], ["O", 0.3042, 0.6355, 0.6669], ["Ta", 0.956, 0.8105, 0.9317], ["O", 0.8115, 0.0262, 0.7988], ["O", 0.3508, 0.847, 0.912], ["O", 0.4212, 0.5965, 0.7164], ["O", 0.5504, 0.1389, 0.9098], ["O", 0.4099, 0.282, 0.8034], ["Ta", 0.6863, 0.4902, 0.9349], ["O", 0.0079, 0.3142, 0.7996], ["O", 0.1941, 0.2025, 0.8567], ["O", 0.5283, 0.9543, 0.8609], ["O", 0.6921, 0.2343, 0.7093], ["O", 0.7988, 0.4755, 0.9049], ["O", 0.6633, 0.3224, 0.8297], ["O", 0.0162, 0.006, 0.6686], ["Ta", 0.0136, 0.8661, 0.7463], ["O", 0.9595, 0.9359, 0.9599], ["O", 0.441, 0.8388, 0.6972], ["O", 0.8334, 0.1823, 0.961], ["B", 0.7539, 0.278, 0.8365], ["O", 0.1213, 0.4454, 0.7072], ["O", 0.2368, 0.9319, 0.864], ["Ta", 0.1757, 0.1314, 0.6899], ["Ta", 0.7027, 0.9661, 0.8348], ["O", 0.227, 0.3869, 0.9609], ["O", 0.1578, 0.288, 0.6666], ["Ta", 0.0498, 0.0253, 0.8624], ["O", 0.7566, 0.6917, 0.9111], ["O", 0.0857, 0.6046, 0.7953], ["O", 0.9036, 0.7601, 0.7148], ["O", 0.5221, 0.0784, 0.6637], ["O", 0.8864, 0.3689, 0.8473], ["O", 0.8791, 0.7331, 0.7782], ["O", 0.9236, 0.2254, 0.7382], ["B", 0.33, 0.7692, 0.6779], ["Ta", 0.714, 0.1478, 0.9287], ["O", 0.6398, 0.7311, 0.7599], ["Ta", 0.5617, 0.7832, 0.7265], ["Ta", 0.4234, 0.005, 0.882], ["O", 0.9464, 0.984, 0.7559], ["O", 0.5477, 0.0005, 0.9583]]}, "definitions": "The barrier for holes is the channel's valence edge less the insulator's, and that for electrons is the insulator's conduction edge less the channel's. By our own rule, the glass's valence edge passes over one filled level for every 20 anions, which in oxides usually puts it 0.2 to 0.7 eV under the highest, and with nitrogen can put it further. Its conduction edge passes over up to as many empty levels that are spread over fewer than ten atoms.", "run_times": ["r²SCAN and HSE06 on the channel's crystal (4 atoms): 11 s on 16 vCPUs (Intel Xeon).", "melt, quench and vibrations of the glass with PET-MAD, 6 runs (99 atoms): 1,955 to 2,280 s each on 4 vCPUs (AMD EPYC).", "r²SCAN relaxation of the glass in the DFT code, 6 runs (99 atoms): 195 to 463 s each on 16 vCPUs (AMD EPYC).", "levels of the glass in the DFT code, once with HSE06 and twice with dielectric-dependent PBE0, 6 runs (99 atoms): 195 to 840 s each on 16 vCPUs (AMD EPYC, Intel Xeon).", "melt and quench of the insulator on the channel with PET-MAD, 10 runs (276 atoms): 813 to 1,658 s each on 16 vCPUs (AMD EPYC, Intel Xeon).", "r²SCAN relaxation of the stack in the DFT code, 10 runs (366 atoms): 414 to 846 s each on 16 vCPUs (Intel Xeon)."]}